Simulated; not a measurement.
{"formula": "TlMn3S5", "space_group": "P-1", "property": "altermagnetism and spin splitting", "method": {"name": "r²SCAN", "program": "dft", "known_error": "Its classing of a given order agreed with a second analysis for all 137 antiferromagnets in our tests, so it is as sure as the calculated order and structure."}, "notes": ["These values belong to the calculated collinear order, which may well not be the real one, and another order would have others.", "The values leave out spin–orbit coupling.", "The remaining notes are on the crystal's structure and ground state.", "Without a U, r²SCAN can turn an insulating sulfide or selenide with moments into a metal, as r²SCAN did GaV₄S₈ in our tests, though most such metals had no gap in HSE06 either.", "r²SCAN can give a metal moments that are too large, or that the real one lacks, and can choose the wrong order.", "r²SCAN's large moments on Mn made several metals' volumes over 5% too large in our tests."], "caution": "The crystal's structure or ground state is in some doubt; see the notes after the results.", "structure": {"cell": {"a": 3.579, "b": 10.014, "c": 10.785, "alpha": 106.81, "beta": 97.05, "gamma": 98.84}, "sites": [["Tl", "2i", 0.0473, 0.8375, 0.3215], ["Mn", "1a", 0, 0, 0], ["Mn", "1h", 0.5, 0.5, 0.5], ["Mn", "2i", 0.2148, 0.7569, 0.7243], ["Mn", "2i", 0.2542, 0.5593, 0.8919], ["S", "2i", 0.0994, 0.504, 0.6552], ["S", "2i", 0.1251, 0.2642, 0.1018], ["S", "2i", 0.3701, 0.2413, 0.4245], ["S", "2i", 0.3705, 0.6135, 0.1229], ["S", "2i", 0.4345, 0.0003, 0.8468]], "relaxed_in": "r²SCAN", "starting_structure": "a calculated one from the Open Quantum Materials Database"}, "values": {"is_altermagnet": false, "largest_spin_moment_within_a_sphere_μB": 3.65}, "ground_state": {"method": "r²SCAN", "program": "dft", "energy_above_hull_meV_per_atom": 0, "magnetic_order": "antiferromagnetic"}, "notes_on_the_results": {"notes": ["In the calculated order, spins are opposed in all of the Mn3–Mn4 pairs at 3.05 Å and in all of the Mn4–Mn4 pairs at 3.34 Å. An element's sites are numbered as they come in the structure. The real crystal's pattern can be another.", "It isn't an altermagnet, since a translation takes one spin's atoms to the other's, which makes the two spins' bands the same at every k-point. None of the orders that were searched is one.", "The remaining notes are on the crystal's structure and ground state.", "The crystal's relaxation began in space group C2/m with 18 atoms in the primitive cell, and didn't keep that symmetry.", "Against the structure on which the magnetic orders were first compared, the lowest one's relaxation strains the crystal by up to 3.2% and shifts atoms by up to 0.22 Å."]}}